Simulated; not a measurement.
{"formula": "Sn3GeO8", "space_group": "Immm", "property": "point defect", "of": {"defect": "Sb on Ge's site"}, "method": {"name": "HSE06 supercell at one k-point, with the atoms relaxed from where r²SCAN left them after a search in PBEsol, and corrected for its size, with r²SCAN's changes of energy in a larger supercell of 252 atoms", "program": "VASP 6.6.1, with our DFT code for the band gap and the permittivities, and pydefect 0.10.1 for the correction", "known_error": "Twenty donors' levels were 0.13 eV from measured ones on average, but the eight deeper than 0.1 eV were 0.3 off and the worst 1.2; those tests had no larger supercell and no relaxation in the hybrid."}, "notes": ["Charges from +1 to −1 were calculated, in a supercell of 96 atoms whose images lie 11.2 Å apart. There, at one mean-value k-point, away from Γ, VASP relaxed nine defect structures with PBEsol, and then, with r²SCAN, the best at each charge that the defect held. A relaxation stops, often at its first step in the second functional, once it is predicted to gain under 4 meV more in the first or 8 meV in the second, and that gain is counted. One that runs out of steps may have up to 50 meV left. The size correction (after Kumagai and Oba) uses a static permittivity of 10.2 to 13.8 by axis.", "Only the nearest neighbours are listed, so longer bonds may be left out.", "The remaining notes are on the crystal's structure and ground state.", "The gap of an oxide of Zn, Cd, In or tetravalent Sn in r²SCAN is often half the real one."], "caution": "Some of these results are doubtful; see the notes after them.", "values": {"host_band_gap_eV": 2.89, "stable_charges": [1, 0], "transition_levels": [{"charges": "+1/0", "above_valence_band_eV": 2.87, "below_conduction_band_eV": 0.02, "kind": "shallow donor"}]}, "structure": {"cell": {"a": 6.239, "b": 6.609, "c": 6.627}, "sites": [["Sn", "2a", 0, 0, 0], ["Sn", "4f", 0.2494, 0.5, 0], ["Ge", "2b", 0, 0.5, 0.5], ["O", "4g", 0, 0.3028, 0], ["O", "4h", 0, 0.2028, 0.5], ["O", "8m", 0.2675, 0, 0.1874]], "relaxed_in": "r²SCAN", "starting_structure": "an ordered model of a disordered alloy, made by putting other elements into a structure from the Materials Project or the Crystallography Open Database and relaxing it with the learned potential PET-OMat"}, "ground_state": {"method": "r²SCAN", "program": "our DFT code", "energy_above_hull_meV_per_atom": 35, "magnetic_order": "none"}, "notes_on_the_results": {"notes": ["VASP then relaxed the perfect cell and two of the defect's structures in HSE06, on the same lattice. The perfect cell's atoms moved by up to 0.01 Å, which gained 0.01 eV, and the defect's structures were given the same moves beforehand. The valence-band top is the perfect cell's highest level, moved by r²SCAN's step from its k-point to the true top. The gap of 2.89 eV is HSE06's by our DFT code on r²SCAN's structure, plus the 0.02 eV by which relaxing widened it at the cell's k-point. These values leave out spin–orbit coupling, which hardly changes the ground state's gap.", "With r²SCAN, VASP also relaxed the states that are stable or nearly so in a larger supercell, of 252 atoms whose images lie 14.6 Å apart, and corrected them likewise. That changed their energies by −0.04 eV at +1. HSE06 wasn't run in that cell, and its energies at those charges are given the same changes.", "As the Fermi level rises through the gap, the defect's charge goes from +1 to 0. (+1/0) is shallow: no deeper state of its electron was found, and a hydrogen-like model with a calculated band mass of 0.23 free-electron masses binds it by roughly 0.02 eV. No negative state was found to be stable in the gap.", "Counting from the valence-band top, the study from r²SCAN's energies, in HSE06's gap of 2.87 eV on r²SCAN's structure, has (+1/0) shallow, about 0.02 eV from the conduction-band bottom by a hydrogen-like model.", "At a charge of +1, it has 6 O at 1.98 Å, where Ge had 6 O at 1.91 to 1.97 Å.", "In HSE06 some of the charge is in a band at a charge of 0, so that state is left out.", "The defect's own relaxation in HSE06 gained 0.01 eV at +1.", "At a charge of −1 the extra electrons spread widely from each of the search's usual starting structures that settled in PBEsol, whose conduction band lies too low. So four distorted starting structures were relaxed again at a k-point where that band lies 0.89 eV higher. None gave a settled structure with those electrons localised in the gap. A DX centre isn't ruled out.", "These further numbers aren't settled. A state at a charge of 0 isn't counted, since some of the charge is in a band. If it is counted, then by HSE06's own states, at +1 and 0, (+1/0) lies 0.72 eV inside the conduction band. The energy of so spread an electron depends on the cell. At its one k-point, the perfect crystal's lowest empty level lies 1.04 eV above the conduction-band bottom, and the electron gains up to 0.12 eV by exchange with itself.", "A shallow level's depth isn't the hybrid's own, since the model takes its mass and permittivity from the study in r²SCAN. HSE06 often makes so wide a gap too narrow, by a few tenths of an eV or, in the widest, by over 2 eV, so levels may lie further from one edge or both than is given, and one just inside the true gap may be missed."]}, "run_times": {"this_property": ["Our DFT code, r²SCAN single point (12 atoms, 4×4×4 k-mesh): 4 s on 4 vCPUs (AMD EPYC).", "Our DFT code, HSE06 single point (12 atoms, 4×4×4 k-mesh): 16 s on 16 vCPUs (AMD EPYC).", "Our DFT code, r²SCAN single point with band energies (12 atoms, 5×5×5 k-mesh, bands at 4 k-points): 7 s on 4 vCPUs (AMD EPYC).", "Our DFT code, r²SCAN DFPT Γ-point phonons, permittivity and Born charges with their ground state (12 atoms, 108 k-points, further k-points of its own for the field's response): 29 s on 16 vCPUs (AMD EPYC).", "pydefect, finite-size charge corrections, 13 runs: 2 to 3 s each on 4 vCPUs, summing to 28 s.", "Its runs, timed or not, include those on the perfect crystal, and the semilocal search for the defect's structures."]}}